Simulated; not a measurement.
{"formula": "GdHIBr", "space_group": "P6_3mc", "property": "magnetic ground state among collinear orders", "method": {"name": "r²SCAN+rVV10", "program": "dft", "known_error": "On compounds whose moments are Gd's in our tests, it told rightly whether a magnet has a net moment or is an antiferromagnet in 74 of 88, and gave a net moment to 14 of the 68 antiferromagnets. Its competing phases and elements may have used any of our builds. Put on one zero, their energies agreed within 0.13 meV per atom in nine of ten, but about one magnetic run in fifty ended in another state."}, "notes": ["The moments are spins alone, and a site's is that within a sphere whose radius is about 0.4 of its atom's shortest bond.", "The values with spin–orbit coupling rest on a further run, with no atom moved and the spins started along c. All the others leave it out.", "The gap of a halide in r²SCAN+rVV10 is typically 25 to 35% too narrow, by our tests.", "With spin–orbit coupling a gap in r²SCAN+rVV10 is usually too narrow, so it needn't be nearer the real one than the gap without.", "The nearest spins form triangles, whose three spins can't all be opposed. So a non-collinear order, which this search leaves out, may be lower."], "caution": "Some of these results are doubtful; see the notes after them.", "values": {"magnetic_order": "antiferromagnetic", "kind_of_order_is_decided_in_this_method": true, "net_moment_μB_per_formula_unit": 0.0, "site_moments_μB": {"Gd": [6.88, -6.88]}, "with_spin_orbit": {"sizes_of_spin_moments_μB": {"Gd": 6.85}}, "without_it_on_the_same_k_points": {"sizes_of_spin_moments_μB": {"Gd": 6.88}}, "list_of_orders": [{"order": "the ground state's order (spins opposed in 2/3 of the Gd–Gd pairs at 3.95 Å, 1/3 at 6.83 Å and all at 7.35 Å)", "energy_meV_per_magnetic_atom": -2.7}, {"order": "spins opposed in 2/3 of the Gd–Gd pairs at 3.95 Å, 1/3 at 6.83 Å and none at 7.35 Å", "energy_meV_per_magnetic_atom": -2.7}, {"order": "spins opposed in 2/3 of the Gd–Gd pairs at 3.95 Å, 2/3 at 6.83 Å and none at 7.35 Å", "energy_meV_per_magnetic_atom": -2.6}, {"order": "spins opposed in 2/3 of the Gd–Gd pairs at 3.95 Å, 2/3 at 6.83 Å and half at 7.35 Å", "energy_meV_per_magnetic_atom": -2.6}, {"order": "parallel spins", "energy_meV_per_magnetic_atom": 0}]}, "structure": {"cell": {"a": 3.946, "c": 14.706}, "sites": [["Gd", "2a", 0, 0, 0], ["H", "2b", "1/3", "2/3", 0.0022], ["I", "2b", "1/3", "2/3", 0.6463], ["Br", "2b", "1/3", "2/3", 0.3719]], "relaxed_in": "r²SCAN+rVV10", "starting_structure": "a calculated one from the Open Quantum Materials Database"}, "ground_state": {"method": "r²SCAN+rVV10", "program": "dft", "energy_above_hull_meV_per_atom": 5}, "notes_on_the_results": {"notes": ["By their coarse meshes of k-points, the list's energies can be several meV off.", "Spins are opposed in 2/3 of the Gd–Gd pairs at 3.95 Å.", "This is the lowest state found from eight collinear starts. The list's distances and energies, per Gd, are from rougher runs with fewer k-points, on the structure relaxed from parallel spins. With the full k-points, and relaxed only where that promised a gain, this state lies 2.7 meV per Gd below parallel spins. Relaxing this order promised next to no gain, so its structure is the one to which the parallel start relaxed. The list leaves out further states, from −2.6 up.", "The ground state's band edges weren't searched for again with spin–orbit coupling, so its gap with that may be too wide."]}}